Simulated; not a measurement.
{"formula": "LuZnSn2", "space_group": "P4/nmm", "property": "phonon-limited electrical resistivity", "method": {"name": "Harmonic phonons and their coupling to the electrons by linear response in PBEsol, with spin–orbit coupling, and then the Boltzmann equation, whose result our own script scales to the converged plasma energy", "program": "dft", "known_error": "In our tests on 16 heavy metals it gave 0.6 to 1.3 times the measured resistivities, and typically 0.85 times."}, "notes": ["The mesh of phonons stands for a supercell 12 Å wide. The electrons' smearing of 0.4 eV, with which the phonons were calculated, can hide a weak charge-density wave. For the sums over the Fermi surface, the phonons and their coupling were interpolated onto a much denser mesh.", "The resistivity that is given without an axis is the inverse of the conductivity's mean over directions, the mean free path is a mean too, and the plasma energy a root mean square.", "In our tests on 19 superconductors, which were without spin–orbit coupling, λ in PBEsol missed the value inferred from experiment by a factor of 1.4 on average.", "It's in PBEsol since we don't run r²SCAN's linear response with spin–orbit coupling.", "The remaining notes are on the crystal's structure and ground state.", "r²SCAN puts grey tin, the reference for Sn, about 0.1 eV per atom too far below white tin, the metal (against the real difference in Mehl et al., arXiv:2010.07168). So a metal's formation energy can be about 0.1 eV too high for each Sn atom, as our fit to measured intermetallics also finds, with a wide scatter. That changes its energy above the hull only where elemental Sn is a competing phase."], "caution": "Some of these results are doubtful; see the notes after them.", "values": {"resistivity_300K_microohm_cm": 25, "resistivity_by_axis_300K_microohm_cm": {"a": 21, "c": 36}, "resistivity_rise_300K_percent_per_K": 0.34, "resistivity_77K_microohm_cm": 5.2, "resistivity_of_8nm_wire_along_best_of_three_axes_300K_microohm_cm": 39, "current_weighted_mean_free_path_300K_nm": 6.4, "drude_lifetime_300K_fs": 7.3, "electronic_thermal_conductivity_by_wiedemann_franz_300K_W_per_m_K": 30, "plasma_energy_eV": 5.2, "plasma_energy_by_axis_eV": {"a": 5.6, "c": 4.3}, "root_mean_square_fermi_speed_1e6_m_per_s": 0.74, "states_of_both_spins_at_fermi_level_per_eV_per_atom": 0.41, "electron_phonon_coupling_lambda": 0.57, "transport_electron_phonon_coupling": 0.57, "phonon_energy_below_which_half_of_the_transport_coupling_lies_meV": 9.6, "phonon_energy_below_which_half_of_the_resistivity_at_77K_lies_meV": 8.1}, "structure": {"origin_choice": 2, "cell": {"a": 4.287, "c": 9.691}, "sites": [["Lu", "2c", 0.25, 0.25, 0.25], ["Zn", "2a", 0.75, 0.25, 0], ["Sn", "2b", 0.75, 0.25, 0.5], ["Sn", "2c", 0.25, 0.25, 0.8156]], "relaxed_in": "r²SCAN", "starting_structure": "a calculated one from the Materials Project"}, "ground_state": {"method": "r²SCAN", "program": "dft", "energy_above_hull_meV_per_atom": 33, "magnetic_order": "none"}, "notes_on_the_results": {"notes": ["The values aren't for the structure given, but for the one to which it relaxes again in PBEsol without spin–orbit coupling, where its volume is 3.2% smaller.", "In μΩ cm, the resistivity is 1207 times the transport coupling, λ_tr, over the square of the plasma energy in eV, times 0.98 for how fully 300 K excites the phonons, and times 0.98 for the rest: the current favours the states that scatter least, and the bands change within kT of the Fermi level. The rise with temperature and the value at 77 K are by Ziman's formula, which at 77 K lay 10 to 80% above the full Boltzmann equation in our tests.", "The wire is a square one along a, the best of three directions at right angles, whose walls scatter every electron diffusely. Wires in other directions may differ: in our two tests on cubic metals, they gave up to 7% more in NiAl, and about twice as much in ReO₃.", "The mean free path isn't scaled to the converged plasma energy, and its convergence with the mesh for the Fermi surface wasn't checked. With an eighth of the points on the mesh for the Fermi surface, the resistivity comes out within 1%, and the wire's differs by under 1%. The full mesh's density of states is within 3% of the converged one. The phonons' own mesh wasn't refined. At q = (0, 0, 0.5), q = (0.5, 0, 0.5) and q = (0.5, 0.5, 0.5) in the reciprocal axes of the cell that is given, where a distortion would double the primitive cell, the phonons are merely interpolated, so an instability there could be missed."]}, "run_times": {"this_property": ["PBEsol single point, 2 runs (8 atoms): 6 s (64 k-points) and 24 s (512 k-points) on 4 vCPUs (Intel Xeon).", "PBEsol relaxation (8 atoms, 216 k-points, 5 steps): 18 s on 4 vCPUs (Intel Xeon).", "PBEsol+SOC DFPT electron–phonon coupling with its ground state, Boltzmann resistivity and Eliashberg equations (8 atoms, 216 k-points, 8-point q-mesh, 4,096-point fine k- and q-mesh): 2.0 h on 60 vCPUs (Intel Xeon).", "Together these used 117 vCPU-hours."]}}